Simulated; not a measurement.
{"material": "amorphous Hf₀.₇Ga₀.₃O₁.₈₅ on SiGe₃", "family": "amorphous insulators on silicon, germanium and other cubic channels", "design": {"channel": "SiGe3", "host": "Hf", "guest": "Ga", "share": 0.3, "nitrogen": 0}, "what": "one cell of amorphous Hf₀.₇Ga₀.₃O₁.₈₅", "formula": "Ga12Hf28O74", "method": "Quenched from the melt with the learned potential PET-MAD, which also gave the vibrations, and relaxed with its cell in r²SCAN (our DFT code). The gap with vibrations is from one snapshot, so its difference from the gap at rest is noisy. A gap is at Γ. It passes over one filled level for every 20 anions, and up to as many empty ones that are spread over fewer than ten atoms. The optical permittivity is from r²SCAN in VASP.", "check_against_measurements": {"summary": "This method failed its check, against internal photoemission from one group on 12 channels and photoemission from seven groups on silicon. Between channels, a change in the insulator's conduction edge over the channel's valence edge was 0.68 eV off (root mean square), where 0.5 was allowed and predicting no change gives 0.70. A change of insulator was 0.69 eV off for electrons, against 0.64, and 0.87 for holes, against 0.92. Without silica, both were about twice as far off as predicting no change. Against internal photoemission, the conduction edges of insulators other than silica lay 0.5 eV too low on silicon, on average, and 0.5 eV too high on germanium. Barriers for holes were 0.7 eV too high on average, and Al₂O₃'s and HfO₂'s on silicon 0.9 to 2.3 eV too high. Nine of the alloy channels weren't compared, SiGe among them. The channel's gap, which the barrier for electrons subtracts, is unchecked, as are the density, the permittivity and the bonds.", "properties": {}}, "caveats": ["By our own rule, a cell is partly crystallised if its cations' strongest Bragg peak is over half a perfect crystal's. Glassy ones have 0.15 to 0.4 of it, and some lie between.", "The hybrid's gaps of these glasses can miss those of real films by about 2 eV either way. Silica's is 9.9 eV against a measured 8.9 (Afanas'ev and Stesmans, 2000)."], "quench_ps": 14.4, "partly_crystallised": false, "density_g_cm3": 7.348, "optical_permittivity_zz": 3.684, "gap_ev": {"r2scan": 4.225, "hse06": 5.316, "dielectric_dependent_pbe0": 6.269, "dielectric_dependent_pbe0_with_vibrations": 5.921}, "cations": {"Ga": {"anions_around": 4.333, "median_bond_angstrom": 1.874}, "Hf": {"anions_around": 6.143, "median_bond_angstrom": 2.092}}, "largest_force_left_ev_angstrom": 0.03, "structure_from_learned_potential": {"lattice_angstrom": [[11.67, 0.0, 0.0], [0.0, 11.67, 0.0], [0.0, 0.0, 11.67]], "sites_fractional": [["Ga", 0.3374, 0.3902, 0.1265], ["O", 0.4782, 0.7892, 0.5211], ["O", 0.7522, 0.3808, 0.9453], ["O", 0.2988, 0.1497, 0.7036], ["O", 0.487, 0.2636, 0.7296], ["O", 0.9801, 0.4065, 0.8581], ["Ga", 0.9604, 0.3421, 0.2385], ["Ga", 0.0837, 0.7233, 0.9768], ["O", 0.3778, 0.9262, 0.726], ["Hf", 0.0884, 0.7913, 0.3901], ["O", 0.683, 0.4487, 0.7436], ["O", 0.8996, 0.031, 0.1524], ["Hf", 0.4722, 0.4745, 0.3592], ["Hf", 0.4651, 0.0856, 0.7705], ["O", 0.065, 0.8778, 0.0275], ["O", 0.1731, 0.3483, 0.8549], ["O", 0.4128, 0.2527, 0.1536], ["Hf", 0.4514, 0.9001, 0.0648], ["O", 0.0374, 0.2611, 0.6286], ["O", 0.2152, 0.3073, 0.4244], ["Hf", 0.6681, 0.771, 0.6015], ["Ga", 0.8755, 0.2379, 0.6166], ["O", 0.9518, 0.6503, 0.0049], ["O", 0.4285, 0.6541, 0.7654], ["Ga", 0.8321, 0.4031, 0.8091], ["Hf", 0.2796, 0.1465, 0.0767], ["O", 0.62, 0.1743, 0.8634], ["O", 0.7935, 0.6492, 0.6285], ["O", 0.5633, 0.8399, 0.1775], ["O", 0.6111, 0.4473, 0.4554], ["O", 0.5994, 0.4286, 0.2382], ["O", 0.0502, 0.599, 0.7236], ["O", 0.0384, 0.7418, 0.5433], ["O", 0.3578, 0.5154, 0.4879], ["Hf", 0.4486, 0.1347, 0.3088], ["Hf", 0.4486, 0.592, 0.9312], ["O", 0.469, 0.9669, 0.3733], ["O", 0.3154, 0.4641, 0.2678], ["O", 0.1448, 0.6613, 0.1207], ["Hf", 0.184, 0.4686, 0.4057], ["Hf", 0.9503, 0.598, 0.5739], ["O", 0.8779, 0.078, 0.6084], ["Hf", 0.4065, 0.9529, 0.543], ["O", 0.2881, 0.9769, 0.0353], ["O", 0.2332, 0.8832, 0.4495], ["O", 0.2792, 0.0988, 0.248], ["Hf", 0.9944, 0.0606, 0.3068], ["Ga", 0.7815, 0.1628, 0.8988], ["O", 0.193, 0.6518, 0.3485], ["O", 0.4861, 0.2908, 0.3799], ["Ga", 0.1908, 0.8915, 0.1234], ["Hf", 0.3242, 0.3035, 0.7853], ["Hf", 0.5855, 0.3508, 0.8437], ["Hf", 0.9859, 0.582, 0.1539], ["O", 0.5617, 0.337, 0.0195], ["Hf", 0.6713, 0.3061, 0.3652], ["O", 0.2392, 0.3625, 0.6482], ["O", 0.4461, 0.7676, 0.9508], ["Hf", 0.0569, 0.307, 0.9819], ["Hf", 0.7181, 0.4924, 0.5799], ["Ga", 0.4613, 0.8136, 0.7984], ["O", 0.5245, 0.0465, 0.6163], ["Hf", 0.9757, 0.0306, 0.0007], ["O", 0.2656, 0.726, 0.6181], ["O", 0.0305, 0.2072, 0.2374], ["O", 0.6694, 0.889, 0.4599], ["O", 0.9834, 0.4137, 0.0947], ["O", 0.6003, 0.5651, 0.9941], ["O", 0.1009, 0.0969, 0.4444], ["O", 0.4718, 0.0564, 0.1455], ["O", 0.3553, 0.5407, 0.0687], ["O", 0.6052, 0.8239, 0.7428], ["O", 0.9486, 0.9084, 0.4063], ["O", 0.8925, 0.4437, 0.6581], ["O", 0.8317, 0.0974, 0.3572], ["O", 0.0404, 0.8933, 0.7475], ["Hf", 0.0783, 0.4161, 0.7104], ["O", 0.5851, 0.6113, 0.5926], ["O", 0.9201, 0.1987, 0.9756], ["Hf", 0.2984, 0.6448, 0.2108], ["Hf", 0.8136, 0.9728, 0.4836], ["O", 0.1185, 0.1284, 0.0056], ["O", 0.0835, 0.4892, 0.5387], ["O", 0.4289, 0.4369, 0.8513], ["O", 0.0462, 0.4625, 0.2971], ["O", 0.3214, 0.8088, 0.1673], ["O", 0.8431, 0.5308, 0.4474], ["O", 0.1921, 0.7228, 0.8702], ["O", 0.3799, 0.1893, 0.9288], ["O", 0.5053, 0.9989, 0.9277], ["O", 0.6279, 0.1566, 0.2828], ["O", 0.9581, 0.693, 0.2952], ["Ga", 0.2252, 0.0202, 0.3741], ["Hf", 0.4087, 0.643, 0.5928], ["O", 0.3295, 0.1018, 0.4733], ["O", 0.7662, 0.3011, 0.5147], ["O", 0.8091, 0.5494, 0.1835], ["O", 0.814, 0.248, 0.7637], ["Hf", 0.5527, 0.8027, 0.3391], ["O", 0.4514, 0.6494, 0.3071], ["Hf", 0.132, 0.7526, 0.7146], ["Ga", 0.7728, 0.136, 0.2015], ["Hf", 0.1983, 0.2073, 0.5555], ["Ga", 0.8112, 0.6262, 0.3249], ["O", 0.21, 0.3145, 0.0781], ["O", 0.1153, 0.9296, 0.259], ["O", 0.7105, 0.1331, 0.0559], ["O", 0.8599, 0.016, 0.8676], ["Ga", 0.9043, 0.9613, 0.7235], ["O", 0.8024, 0.3019, 0.2374], ["O", 0.8132, 0.8728, 0.6296], ["Hf", 0.5414, 0.1641, 0.0296], ["Hf", 0.6863, 0.455, 0.0887], ["O", 0.6828, 0.6974, 0.3628]]}, "structure_after_r2scan": {"lattice_angstrom": [[11.697, 0.046, -0.192], [0.046, 11.692, -0.048], [-0.192, -0.048, 11.6]], "sites_fractional": [["Ga", 0.3336, 0.3912, 0.1281], ["O", 0.4793, 0.7914, 0.5192], ["O", 0.7503, 0.3832, 0.9452], ["O", 0.2982, 0.1489, 0.702], ["O", 0.482, 0.2651, 0.7311], ["O", 0.9789, 0.4067, 0.86], ["Ga", 0.9591, 0.3459, 0.2389], ["Ga", 0.0821, 0.7199, 0.978], ["O", 0.3842, 0.9245, 0.7242], ["Hf", 0.0897, 0.7926, 0.394], ["O", 0.6796, 0.444, 0.7406], ["O", 0.9021, 0.0289, 0.1485], ["Hf", 0.4718, 0.473, 0.3614], ["Hf", 0.4662, 0.0865, 0.77], ["O", 0.0653, 0.8755, 0.0259], ["O", 0.1683, 0.3366, 0.8555], ["O", 0.4119, 0.2549, 0.1539], ["Hf", 0.4505, 0.9005, 0.0638], ["O", 0.0362, 0.2602, 0.6258], ["O", 0.2152, 0.3099, 0.4248], ["Hf", 0.6711, 0.7724, 0.596], ["Ga", 0.8756, 0.2353, 0.616], ["O", 0.9491, 0.6505, 0.002], ["O", 0.4354, 0.653, 0.7648], ["Ga", 0.8298, 0.4022, 0.8104], ["Hf", 0.2808, 0.1453, 0.0742], ["O", 0.6189, 0.1749, 0.8624], ["O", 0.796, 0.6502, 0.6284], ["O", 0.5644, 0.8407, 0.1785], ["O", 0.6129, 0.446, 0.4561], ["O", 0.5971, 0.4325, 0.2389], ["O", 0.0543, 0.5978, 0.725], ["O", 0.0402, 0.7408, 0.5451], ["O", 0.36, 0.5152, 0.4906], ["Hf", 0.4483, 0.1358, 0.3084], ["Hf", 0.442, 0.5934, 0.9331], ["O", 0.4667, 0.9669, 0.3713], ["O", 0.3122, 0.4655, 0.2695], ["O", 0.141, 0.6599, 0.125], ["Hf", 0.1846, 0.4714, 0.4108], ["Hf", 0.9514, 0.5988, 0.574], ["O", 0.8792, 0.0758, 0.6075], ["Hf", 0.4054, 0.9532, 0.5418], ["O", 0.2864, 0.9745, 0.0331], ["O", 0.2357, 0.8881, 0.4534], ["O", 0.2787, 0.1008, 0.2463], ["Hf", 0.9939, 0.0597, 0.3044], ["Ga", 0.7799, 0.1596, 0.8944], ["O", 0.1959, 0.6547, 0.3531], ["O", 0.4885, 0.2906, 0.38], ["Ga", 0.1929, 0.8915, 0.123], ["Hf", 0.3217, 0.3029, 0.789], ["Hf", 0.5831, 0.3527, 0.8446], ["Hf", 0.9813, 0.5832, 0.1535], ["O", 0.5644, 0.3337, 0.0215], ["Hf", 0.672, 0.3081, 0.3616], ["O", 0.2359, 0.3636, 0.6515], ["O", 0.4516, 0.7688, 0.9492], ["Hf", 0.0535, 0.3045, 0.9836], ["Hf", 0.7196, 0.4952, 0.5815], ["Ga", 0.4717, 0.8131, 0.7978], ["O", 0.5239, 0.0492, 0.6171], ["Hf", 0.9759, 0.0278, 0.9982], ["O", 0.2675, 0.7262, 0.6217], ["O", 0.0244, 0.2086, 0.2398], ["O", 0.6673, 0.896, 0.4569], ["O", 0.9797, 0.4147, 0.0941], ["O", 0.5939, 0.561, 0.9951], ["O", 0.1028, 0.0977, 0.4432], ["O", 0.4658, 0.0581, 0.1433], ["O", 0.3516, 0.5412, 0.0704], ["O", 0.6119, 0.8229, 0.7396], ["O", 0.9512, 0.91, 0.4049], ["O", 0.8909, 0.4452, 0.66], ["O", 0.8314, 0.0975, 0.3531], ["O", 0.0432, 0.8899, 0.7515], ["Hf", 0.0753, 0.4131, 0.7124], ["O", 0.5866, 0.6136, 0.5906], ["O", 0.9182, 0.1963, 0.9746], ["Hf", 0.2963, 0.6447, 0.2141], ["Hf", 0.8146, 0.9731, 0.4788], ["O", 0.1169, 0.1253, 0.0074], ["O", 0.0803, 0.4865, 0.5387], ["O", 0.4249, 0.4372, 0.8545], ["O", 0.0474, 0.4659, 0.2967], ["O", 0.3235, 0.8064, 0.1664], ["O", 0.8435, 0.5288, 0.4466], ["O", 0.1954, 0.7169, 0.8779], ["O", 0.3808, 0.1876, 0.9299], ["O", 0.5077, 0.9991, 0.93], ["O", 0.6261, 0.1608, 0.2722], ["O", 0.9578, 0.6938, 0.2986], ["Ga", 0.2265, 0.0224, 0.3715], ["Hf", 0.412, 0.6463, 0.5918], ["O", 0.3314, 0.1051, 0.4718], ["O", 0.7694, 0.2979, 0.5104], ["O", 0.8065, 0.5538, 0.1838], ["O", 0.8145, 0.2471, 0.7622], ["Hf", 0.551, 0.8037, 0.3393], ["O", 0.4523, 0.649, 0.3103], ["Hf", 0.1365, 0.75, 0.7189], ["Ga", 0.7743, 0.1378, 0.199], ["Hf", 0.1985, 0.2082, 0.5539], ["Ga", 0.8108, 0.6294, 0.3275], ["O", 0.2072, 0.3128, 0.0801], ["O", 0.1186, 0.9306, 0.2586], ["O", 0.7129, 0.1289, 0.0525], ["O", 0.8584, 0.0132, 0.8632], ["Ga", 0.9073, 0.9585, 0.7215], ["O", 0.7998, 0.306, 0.2319], ["O", 0.8178, 0.871, 0.6228], ["Hf", 0.5431, 0.1628, 0.0325], ["Hf", 0.6849, 0.4531, 0.0911], ["O", 0.6855, 0.7013, 0.3748]]}, "run_times": ["r²SCAN and HSE06 on the channel's crystal in our DFT code (8 atoms): 227 s on 16 vCPUs (AMD EPYC).", "melt, quench and vibrations of the glass with PET-MAD, 6 runs (114 atoms): 1,248 to 3,515 s each on 4 vCPUs (AMD EPYC, Intel Xeon).", "r²SCAN relaxation of the glass in our DFT code, 6 runs (114 atoms): 141 to 385 s each on 16 vCPUs (AMD EPYC).", "levels of the glass in our DFT code, once with HSE06 and twice with dielectric-dependent PBE0, 6 runs (114 atoms): 635 to 1,113 s each on 16 vCPUs (AMD EPYC, Intel Xeon).", "melt and quench of the insulator on the channel with PET-MAD, 10 runs (235 atoms): 595 to 1,484 s each on 16 vCPUs (AMD EPYC, Intel Xeon).", "r²SCAN relaxation of the stack in our DFT code, 10 runs (235 atoms): 213 to 1,477 s each on 16 vCPUs (AMD EPYC, Intel Xeon)."]}